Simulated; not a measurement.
{"formula": "Ba3Mg3Sn8", "space_group": "Immm", "property": "relaxed structure and formation energy", "method": {"name": "r²SCAN", "program": "dft", "known_error": "On alloys and other crystals with few anions or none in our tests, it missed measured formation enthalpies by 0.05 eV per atom and volumes by 1.5% on average. Its competing phases and elements may have used any of our builds. Put on one zero, their energies agreed within 0.13 meV per atom in nine of ten, but about one magnetic run in fifty ended in another state."}, "notes": ["DFT took every step of the relaxation. No distortion of lower symmetry was looked for, except any that an order of spins or orbitals brings, so the crystal may be unstable against one.", "The values with spin–orbit coupling rest on a further run, with no atom moved. All the others leave it out.", "The hull is built from a list of measured and predicted phases of these elements, in the same method. Most of those were relaxed by a learned potential and then loosely by DFT, which in a few left the potential's cell as it was.", "The states at the Fermi level are averaged over about 0.1 eV.", "A label such as Ba1 counts that element's sites, in the structure's order.", "The formation energy is relative to bcc Ba, hcp Mg and grey Sn.", "Our list of phases has no other structure of this formula, so none was compared.", "r²SCAN puts grey tin, the reference for Sn, about 0.1 eV per atom too far below white tin, the metal (against the real difference in Mehl et al., arXiv:2010.07168). So a metal's formation energy can be about 0.1 eV too high for each Sn atom, as our fit to measured intermetallics also finds, with a wide scatter. That changes its energy above the hull only where elemental Sn is a competing phase."], "caution": "Some of these results are doubtful; see the notes after them.", "values": {"formation_energy_eV_per_atom": -0.419, "energy_above_hull_meV_per_atom": 115, "cohesive_energy_eV_per_atom": 3.09, "band_gap_eV": 0.0, "states_at_fermi_level_per_eV_per_atom": 0.36, "unenhanced_sommerfeld_coefficient_mJ_per_K2_per_mol_of_atoms": 0.85, "density_g_per_cm3": 5.29, "volume_Å3_per_atom": 32.14, "magnetic_order": "none", "formation_energy_with_spin_orbit_eV_per_atom": -0.421, "band_gap_with_spin_orbit_eV": 0.0, "states_at_fermi_level_with_spin_orbit_per_eV_per_atom": 0.36, "dimensions_of_bonding": 3, "is_polar": false, "nearest_neighbours_Å": {"Sn–Sn": 2.92, "Mg–Sn": 2.99, "Ba–Sn": 3.64}, "neighbours": {"Ba1": "12 Sn (8 at 3.72 and 4 at 4.04 Å) and 4 Mg at 3.93 Å", "Ba2": "10 Sn (4 at 3.64, 4 at 3.71 and 2 at 4.16 Å) [2 more Sn at 4.29 Å]", "Mg1": "4 Sn at 2.99 Å and 4 Mg at 3.08 Å", "Mg2": "6 Sn (2 at 3.01 and 4 at 3.24 Å), 2 Mg at 3.08 Å and 2 Ba at 3.93 Å", "Sn1": "2 Sn at 2.92 Å, 3 Mg (1 at 2.99 and 2 at 3.24 Å) and 3 Ba (2 at 3.64 and 1 at 4.04 Å) [1 more Sn at 3.85 Å]", "Sn2": "3 Sn (2 at 2.92 and 1 at 3.06 Å), 1 Mg at 3.01 Å and 5 Ba (2 at 3.71, 2 at 3.72 and 1 at 4.16 Å)"}, "lowest_mixture_of_other_formulas": [{"formula": "BaSn2", "space_group": "P-3m1", "share_of_atoms": 0.482, "formation_energy_eV_per_atom": -0.696, "structure_is_from": "the Materials Project"}, {"formula": "BaMg4Sn3", "space_group": "P4/mmm", "share_of_atoms": 0.429, "formation_energy_eV_per_atom": -0.464, "structure_is_by_analogy": true}, {"formula": "Sn", "share_of_atoms": 0.089}], "energy_above_that_mixture_meV_per_atom": 115}, "structure": {"cell": {"a": 4.582, "b": 10.5, "c": 18.708}, "sites": [["Ba", "2a", 0, 0, 0], ["Ba", "4i", 0, 0, 0.2672], ["Mg", "2d", 0.5, 0, 0.5], ["Mg", "4h", 0, 0.1955, 0.5], ["Sn", "8l", 0, 0.3166, 0.1223], ["Sn", "8l", 0, 0.3545, 0.366]], "relaxed_in": "r²SCAN", "before_relaxation": {"source": "a calculated one from the Alexandria database", "space_group": "Immm", "cell": {"a": 4.797, "b": 11.829, "c": 15.274}, "sites": [["Ba", "2a", 0, 0, 0], ["Ba", "4i", 0, 0, 0.295], ["Mg", "2d", 0.5, 0, 0.5], ["Mg", "4h", 0, 0.191, 0.5], ["Sn", "8l", 0, 0.2995, 0.1357], ["Sn", "8l", 0, 0.3574, 0.3485]]}}, "notes_on_the_results": {"notes": ["The crystal's relaxation moved far from the starting structure.", "Started from a learned potential's guess instead, DFT relaxes the crystal into another form, which isn't clearly lower.", "No moments survive from a start with parallel spins."]}, "run_times": {"relaxation_and_ground_state": ["The learned potential PET-MAD, first guess at the structure, which DFT may not use (14 atoms): 16 s on 4 vCPUs (AMD EPYC).", "r²SCAN single point, 4 runs (14 atoms): from 17 s (81 k-points, light settings) to 33 s (24 k-points, spin-polarised) on 4 vCPUs (Intel Xeon), summing to 99 s.", "r²SCAN single point, 4 runs (14 atoms): from 7 s (80 k-points, spin-polarised, light settings) to 18 s (288 k-points) on 16 vCPUs, summing to 52 s.", "r²SCAN relaxation, 4 runs (14 atoms): from 8 s (40 k-points, 2 steps) to 48 s (80 k-points, 8 steps) on 16 vCPUs (Intel Xeon), summing to 2.0 min.", "r²SCAN single point with band energies (14 atoms, 120 k-points, bands at 116 k-points): 34 s on 16 vCPUs (Intel Xeon).", "r²SCAN single point with density of states (14 atoms, 48 k-points, 384-point k-mesh for the density of states): 7 s on 16 vCPUs (AMD EPYC).", "r²SCAN+SOC single point with density of states (14 atoms, 48 k-points, 384-point k-mesh for the density of states): 71 s on 16 vCPUs (Intel Xeon).", "Together these used 84 vCPU-minutes."]}}